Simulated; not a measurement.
{"step": "Ir(EtCp)(cod)* + H* → Ir(cod)* + EtCpH*", "abbreviations": {"EtCpH": "1-ethylcyclopentadiene, C7H10", "EtCp": "ethylcyclopentadienyl, C7H9", "cod": "1,5-cyclooctadiene, C8H12"}, "face": "IrSi(011)", "about": "Part of a network of reactions for the thermal atomic layer deposition of IrSi on itself. The slab was cut from the crystal at rev-vdW-DF2's lattice (a = 5.556, b = 3.295, c = 6.265 Å), and is 7.4 Å thick, with its lowest 50% of atoms held and Si outermost. In rev-vdW-DF2 it had the lowest surface energy, by only 1 to 3%, of 38 endings of 9 low-index faces that aren't polar, each in its smallest cell, at chemical potentials midway between those of the film's equilibria with its two neighbouring solids. In rev-vdW-DF2's tests of this slab with Cl, CO and an adatom, a finer k-mesh than the energies' moved an energy of adsorption by up to 0.03 eV (1.6%), and more held layers by 0.07 eV (4.1%), where the percentages are of those energies' mean size.", "method": "Plane-wave PAW DFT in our DFT code. rev-vdW-DF2 made the structures and vibrations, from starts that learned potentials proposed, and r²SCAN+rVV10, optB88-vdW and RPBE are single points on those structures. optB88-vdW is close kin to rev-vdW-DF2, so their agreement shows little, and RPBE has no dispersion, so it binds large fragments too weakly. A star marks what is adsorbed. Each fragment is alone in its cell on a clean face, where a film that grows is crowded and rough. Energies are electronic, with no zero-point energy unless they say so. The slab is Ir48Si48, with its lowest 48 atoms held, in a cell of 1.57 nm² by 30 Å, with a dipole correction. Its k-mesh is 2×2 shifted for structures and 2×2 shifted for energies, which are extrapolated from a Gaussian smearing of 0.2 eV. Each energy had a search for lower electronic states. rev-vdW-DF2's also tested for a magnet, and the other methods have spin only where it found one. Wavenumbers are with the slab held still, so by the reduced mass the stretch of a bond to one of its atoms is too low, by up to about half where that atom is much the lighter. Reactants and products are each at their lowest found, and apart, from runs that aren't among those timed here. For a metal complex that any cycle doses, a whole silane, H2, O2, O3 and N2O, that is only among the forms in which it lands from the gas. Atoms count as bonded within 1.22 times the sum of their covalent radii plus 0.1 Å, and hollows of different stacking aren't told apart.", "search": "The learned potential PET-MAD began 64 scans, and refined the lowest. Another learned potential climbed from 32 copies of the lowest tops. A second search began from a low pose of Ir(EtCp)(cod)* that DFT had relaxed. DFT tried 1 of the lowest paths, and a lower one may exist. Moves between sites and conformers are taken to be faster than the step. One calculator jumped between all these structures, which is the likely cause of any warning on its trajectory's energy.", "known_errors": ["Against 15 barriers of small molecules on Ru, Rh, Ir and NiAl, derived from measurements (three are those of functionals that match molecular beams, one of them RPBE), the mean absolute error was 0.41 eV (46% of the mean size) in rev-vdW-DF2, 0.50 (55%) in r²SCAN+rVV10, 0.35 (39%) in optB88-vdW and 0.16 (18%) in RPBE. On average rev-vdW-DF2 put the 7 from the gas 0.56 eV (77%) too low, the 5 splittings on the surface 0.29 eV (31%) too low and the 3 recombinations 0.28 eV (22%) too high. In rev-vdW-DF2, 29 differences between them of over 0.2 eV (0.87 on average) were 58% off, and 86% had the right sign. So rev-vdW-DF2 missed our pass mark (0.2 eV and 25%, with differences under 50% off and 85% right in sign). RPBE met it. Trends between faces are barely tested. No measured case had a halogen, a precursor or a large ligand, or was on Mo or a silicide.", "In all 26 whole reactions that were checked against tabulated enthalpies (of metal halides, carbonyls and RuO₄), all four methods put the way from the gaseous precursor to the film too far uphill, by a mean 1.6 to 1.9 eV a molecule (47% to 57% of the mean size). Their spread doesn't show this error, and how it's shared among the steps is unknown.", "A random 162 steps were searched again on PET-MAD alone, about three times as hard and from another seed. In rev-vdW-DF2 its top was over 0.1 eV lower (about 14% of a typical barrier) in 24, and that much higher in 11. Only 10 of the lower ones were converged saddles that lead to the products, and those were at most 0.5 eV lower.", "As a test of the program alone, VASP made r²SCAN+rVV10 single points on the same structures for 1099 steps of smaller fragments without spin. Its barriers differed from our DFT code's by a mean 0.004 eV (0.6% of their mean size), and by at most 0.03."], "outcome": "On the lowest proposed path DFT couldn't converge this step's saddle, so the barrier is only an estimate, which may be too high or too low. The top is no stationary point: DFT relaxed it with its reacting coordinates held where PET-MAD's path was highest, and with springs on any other bond within the adsorbate that was about to part. Its distances from the slab were held too, as a first relaxation slid away from that point or was otherwise unsound. ", "reaction_energy_eV": {"rev-vdW-DF2": -2.43, "r²SCAN+rVV10": -2.65, "optB88-vdW": -2.26, "RPBE": -2.14, "range": "0.51 eV, 22% of their mean size (0.39 eV without RPBE)", "signs": "agree"}, "in_rev-vdW-DF2": {"apart": {"Ir(EtCp)(cod)*": "Ir to 1 Si", "H*": "H to 1 Ir", "Ir(cod)*": "Ir to 4 Ir and 2 Si", "EtCpH*": "C to 1 Si (×2); C to 1 Ir (×2)"}, "at_the_top": {"bonds_to_the_slab_Å": {"C9–Si(s)": [1.96], "C12–Ir(s)": [2.23], "C14–Ir(s)": [2.33]}, "own_bonds_Å": {"C2–C6": 1.53, "C6–C9": 1.53, "C9–C10": 1.54, "C10–C12": 1.53, "Ir1–C14": 2.22, "C12–C14": 1.47, "Ir1–C16": 2.17, "C9–C16": 1.53, "C14–C16": 1.45, "Ir1–C18": 2.15, "Ir1–C20": 2.18, "C18–C20": 1.42, "C20–C22": 1.51, "C22–C25": 1.54, "Ir1–C28": 2.08, "C25–C28": 1.53, "Ir1–C30": 2.09, "C28–C30": 1.45, "C30–C32": 1.51, "C18–C35": 1.52, "C32–C35": 1.54}, "bader_charge_e": -0.41, "bader_charges_e": {"Ir1": 0.49, "C2": 0.02, "C6": 0.05, "C9": -0.53, "C10": -0.0, "C12": -0.12, "C14": -0.21, "C16": -0.14, "C18": -0.1, "C20": -0.09, "C22": 0.06, "C25": 0.05, "C28": -0.07, "C30": -0.06, "C32": 0.05, "C35": 0.05}, "work_function_eV": {"clean": 4.95, "with_it": 3.81}, "d_band_centre_of_the_bonded_atoms_when_clean_eV": -2.11, "largest_move_of_a_slab_atom_Å": 0.23}}, "notes": ["Ir(EtCp)(cod)* is taken as it lands from the gas, with no full bond from its Ir to the slab. A form with one may be much lower, and may be the one in which it lands on another face."], "run_times": ["a search for a fragment's poses with the learned potential PET-MAD (133 atoms): 1,322 s on 16 vCPUs (AMD EPYC).", "a search for a step's saddles with the learned potential PET-MAD, 2 runs (134 atoms): 7,048 to 7,794 s each on 16 vCPUs (AMD EPYC, Intel Xeon).", "rev-vdW-DF2 search for a saddle and its ends in our DFT code, with the learned potential PET-MAD choosing the steps, 2 runs (134 atoms): 5,632 to 12,383 s each on 16 vCPUs (AMD EPYC, Intel Xeon).", "rev-vdW-DF2 relaxation of a slab in our DFT code (96 atoms): 55 s on 16 vCPUs (AMD EPYC).", "rev-vdW-DF2 single point on a slab in our DFT code, with a search for lower electronic states, 3 runs (96 to 134 atoms): 144 to 702 s each on 16 vCPUs (Intel Xeon).", "r²SCAN+rVV10 single point on a slab in our DFT code, with a search for lower electronic states, 2 runs (96 to 134 atoms): 170 to 194 s each on 16 vCPUs (AMD EPYC).", "optB88-vdW single point on a slab in our DFT code, with a search for lower electronic states, 2 runs (96 to 134 atoms): 44 to 171 s each on 16 vCPUs (AMD EPYC, Intel Xeon).", "RPBE single point on a slab in our DFT code, with a search for lower electronic states, 2 runs (96 to 134 atoms): 27 to 41 s each on 16 vCPUs (AMD EPYC).", "searches for saddles and their ends with a learned potential, and not DFT (134 atoms): 46 s on one shared H100.", "rev-vdW-DF2 relaxation of a held top in our DFT code, with the learned potential PET-MAD choosing the steps, 2 runs (134 atoms): 239 to 374 s each on 16 vCPUs (AMD EPYC).", "rev-vdW-DF2 force constants of an adsorbate by finite differences in our DFT code, 7 runs (134 atoms): 814 to 3,150 s each on 16 vCPUs (AMD EPYC, Intel Xeon)."]}